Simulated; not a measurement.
{"formula": "CdTe", "space_group": "F-43m", "property": "a dopant's or impurity's charge states, levels and formation energy", "of": {"defect": "interstitial Ag"}, "series": ["Guests between the atoms in CdTe (F-43m)", "Ag between the atoms in different crystals"], "results": {"r²SCAN+rVV10": {"method": {"name": "r²SCAN+rVV10 supercell at one k-point, searched from several starting structures in PBEsol, corrected for its size, and set against HSE06's band edges, with the energies of the states that are stable or nearly so from a larger supercell of 128 atoms at four k-points", "program": "VASP 6.6.1 for the supercells and the alignment of the band edges, and our DFT code for the host's permittivities, gap in HSE06 and competing phases, with our own scripts for the search, the relaxations and the size correction", "known_error": "As it's run here, against 10 measured levels of interstitials (all in Si or Ge), this method was 0.08 eV off on average, or 7% of the gap (18% at worst), where guessing mid-gap is 27% off. Any that it didn't find in the gap (2) count as at its edge. That passed our mark. As it's run here, against 33 measured levels of 4d and 5d metals on a site (21 in Si or Ge), this method was 0.18 eV off on average, or 14% of the gap (35% at worst), and mostly too high, where guessing mid-gap is 26% off. Any that it didn't find in the gap (5) count as at its edge. That passed our mark. The tests of the method as it's run here weren't blind: the calculation, and our rules for which values count, were refined after results on those cases had been seen, though nothing was fitted to them. Formation energies were checked only for 8 interstitial 3d metals in Si, and were 0.43 eV (16%) from measured ones on average, and mostly too low.", "formation_energies": "They are VASP's, all lowered by 0.05 eV, which is our DFT code's difference from it on single points at a charge of +1, each with its own elements. That is because VASP's PAW files here are lighter."}, "values": {"host_band_gap_in_HSE06_eV": 1.57, "stable_charges": [1, 0], "transition_levels": [{"charges": "+1/0", "rests_on": "a hydrogen-like model with r²SCAN's band mass", "above_valence_band_eV": 1.56, "below_conduction_band_eV": 0.01, "kind": "shallow donor"}], "formation_energy_with_fermi_level_at_valence_band_top_eV": {"+1": -0.1, "0": 1.47}, "formation_energy_with_fermi_level_in_mid_gap_eV": 0.69, "growth_for_these_energies": {"favours_the_defect": "most", "chemical_potentials_from_elements_at_0_K_eV": {"Ag": 0.0}, "in_equilibrium_with": ["elemental Ag"]}}, "bader_charges": {"method": "Bader's partition of r²SCAN+rVV10's density in our DFT code, on VASP's structures and spins, in units of e. They are usually much smaller than formal charges.", "by_the_cell's_charge": {"+1": {"guest": 0.18, "nearest_neighbours": [{"element": "Cd", "count": 6, "mean_charge": 0.62, "in_the_perfect_crystal": 0.61}, {"element": "Te", "count": 4, "mean_charge": -0.59, "in_the_perfect_crystal": -0.61}]}}}, "second_code": {"method": "Our DFT code repeated the stable states in r²SCAN+rVV10 as single points on VASP's structures and spins, with its own PAW files and its own energies of the elements. It then searched each for a lower electronic state, with the spin free and the atoms held. The structures, the band edges, any change in a larger supercell and any hydrogen-like estimate are taken from the first calculation, so those aren't checked.", "formation_energy_from_the_elements_in_mid_gap": {"VASP_eV": 0.74, "dft_eV": 0.69, "difference_as_percent": -6.7}, "search_by_charge": {"+1": "It found no state more than 0.05 eV lower."}}}, "HSE06": {"method": {"name": "HSE06 supercell at one k-point, with the atoms relaxed from where r²SCAN+rVV10 left them after a search in PBEsol, and corrected for its size, with r²SCAN+rVV10's changes of energy in a larger supercell of 128 atoms at four k-points", "program": "Our DFT code, after the semilocal runs in VASP 6.6.1, with our own scripts for the search, the relaxations and the size correction", "known_error": "As it's run here, against 9 measured levels of interstitials (all in Si or Ge), this method was 0.13 eV off on average, or 12% of the gap (28% at worst), where guessing mid-gap is 26% off. Any that it didn't find in the gap (2) count as at its edge. That missed our pass mark, since it lacked over a fifth of the levels. It gave no value for 1 more. As it's run here, against 33 measured levels of 4d and 5d metals on a site (21 in Si or Ge), this method was 0.12 eV off on average, or 10% of the gap (32% at worst), and mostly too high, where guessing mid-gap is 26% off. Any that it didn't find in the gap (6) count as at its edge. That passed our mark. The tests of the method as it's run here weren't blind: the calculation, and our rules for which values count, were refined after results on those cases had been seen, though nothing was fitted to them."}, "values": {"host_band_gap_eV": 1.58, "stable_charges": [1, 0], "transition_levels": [{"charges": "+1/0", "rests_on": "a hydrogen-like model with r²SCAN's band mass", "above_valence_band_eV": 1.56, "below_conduction_band_eV": 0.01, "kind": "shallow donor"}]}}, "DD-RSH-CAM": {"method": {"name": "DD-RSH-CAM supercell at one k-point, with the atoms relaxed from where r²SCAN+rVV10 left them after a search in PBEsol, and corrected for its size, with r²SCAN+rVV10's changes of energy in a larger supercell of 128 atoms at four k-points", "program": "Our DFT code, after the semilocal runs in VASP 6.6.1, with our own scripts for the search, the relaxations and the size correction", "known_error": "As it's run here, against 9 measured levels of interstitials (all in Si or Ge), this method was 0.23 eV off on average, or 20% of the gap (54% at worst), and mostly too high, where guessing mid-gap is 26% off. Any that it didn't find in the gap (2) count as at its edge. That missed our pass mark, since it lacked over a fifth of the levels. It gave no value for 1 more. As it's run here, against 31 measured levels of 4d and 5d metals on a site (21 in Si or Ge), this method was 0.17 eV off on average, or 13% of the gap (32% at worst), and mostly too high, where guessing mid-gap is 25% off. Any that it didn't find in the gap (6) count as at its edge. That passed our mark. It gave no value for 2 more. The tests of the method as it's run here weren't blind: the calculation, and our rules for which values count, were refined after results on those cases had been seen, though nothing was fitted to them."}, "values": {"host_band_gap_eV": 1.96, "stable_charges": [1, 0], "transition_levels": [{"charges": "+1/0", "rests_on": "a hydrogen-like model with r²SCAN's band mass", "above_valence_band_eV": 1.95, "below_conduction_band_eV": 0.01, "kind": "shallow donor"}]}}}, "agreement": "The functionals r²SCAN+rVV10, HSE06 and DD-RSH-CAM agree that this defect can turn positive (a donor level), and that it is stable at a charge of +1 and 0. A level counts here however deep it is, and needn't dope the crystal. The one level that can be compared is (+1/0): r²SCAN+rVV10, HSE06 and DD-RSH-CAM make it shallow by the same hydrogen-like model, and differ by under 1% of the gap. These results aren't independent: the hybrids start from r²SCAN+rVV10's structures and spins, or from each other's, and try no other charge, and r²SCAN+rVV10 takes HSE06's band edges.", "formation_energy_from_the_elements_in_mid_gap": {"about": "The guest comes from its element at 0 K, and any atom that it replaces returns to its own, so no compound limits their chemical potentials. The Fermi level is in the middle of HSE06's gap, and each method has its own lowest charge there. The elements have r²SCAN's structures and magnetic orders in each method, but for weak moments and moves worth under 0.05 eV, and any change that r²SCAN found in a larger supercell is added in each. Unless it's noted otherwise, the r²SCAN and rev-vdW-DF2 values are VASP's, shifted by our DFT code's difference from it on single points in r²SCAN. The HSE06 value comes from the same code and supercells as its levels, with no dispersion forces. The rev-vdW-DF2 value comes from single points in VASP on r²SCAN's structures and spins, at each charge within 0.5 eV of the lowest in r²SCAN. HSE06's and rev-vdW-DF2's formation energies haven't been checked against measurements.", "r²SCAN+rVV10": {"program": "VASP, shifted towards our DFT code", "charge": 1, "energy_eV": 0.69}, "HSE06": {"program": "our DFT code", "charge": 1, "energy_eV": 0.6, "by_charge_with_fermi_level_at_valence_band_top_eV": {"+1": -0.18}}, "rev-vdW-DF2": {"program": "VASP, shifted towards our DFT code", "charge": 1, "energy_eV": 0.72}, "agreement": {"on_the_sign": "they agree", "spread_eV": 0.12, "spread_as_percent_of_the_mean_size": 18}}, "explaining_quantities": {"about": "These are for the first supercell, and the charges that came out stable, except those whose energy is only an estimate. Each functional relaxes from the last one's structure, and stops once it's predicted to gain under 8 meV more (16 in r²SCAN, after its first step), so distances may be a few hundredths of an Å off its own minimum, or still the last one's. One k-point can split bonds that should be equal, by as much as 6% for a soft centre in a narrow gap, and so a splitting of that size doesn't show a real distortion. A guest's move off its site may be false too. Orbitals are Kohn–Sham ones at the supercell's one k-point, which misses the band edges, and count from that functional's own valence-band top with no correction for the cell's charge, so they aren't transition levels. The nearest atoms needn't all be bonded.", "host_band_edges_on_r²SCAN+rVV10's_structure_with_the_mean_potentials_aligned": {"r²SCAN+rVV10": {"valence_band_top_eV": 0.0, "conduction_band_bottom_eV": 1.17}, "HSE06": {"valence_band_top_eV": -0.25, "conduction_band_bottom_eV": 1.32}}, "host_static_permittivity_in_r²SCAN_principal_values": [10.4, 10.4, 10.4], "r²SCAN+rVV10": {"moments_and_shares": "within VASP's atomic spheres", "by_charge": {"+1": {"no_atom_moved_in_this_functional": true, "nearest_atoms_Å": {"Te": [2.85, 2.86, 2.89, 2.89], "Cd": [3.24, 3.3, 3.3, 3.31, 3.33, 3.35]}, "largest_move_of_a_host_atom_Å": 0.14, "the_cell's_moment_μB": 0, "highest_filled_orbital": {"eV": -0.07, "percent_on_the_guest": 2}, "lowest_empty_orbital": {"eV": 1.98, "percent_on_the_guest": 10}}}}, "HSE06": {"moments_and_shares": "Hirshfeld's and Voronoi's, in our DFT code", "by_charge": {"+1": {"nearest_atoms_Å": {"Te": [2.87, 2.87, 2.9, 2.9], "Cd": [3.26, 3.31, 3.31, 3.32, 3.33, 3.37]}, "largest_move_of_a_host_atom_Å": 0.14, "the_cell's_moment_μB": 0, "highest_filled_orbital": {"eV": -0.1, "percent_on_the_guest": 1}, "lowest_empty_orbital": {"eV": 2.44, "percent_on_the_guest": 9}}}}, "DD-RSH-CAM": {"moments_and_shares": "Hirshfeld's and Voronoi's, in our DFT code", "by_charge": {"+1": {"nearest_atoms_Å": {"Te": [2.87, 2.88, 2.9, 2.9], "Cd": [3.26, 3.31, 3.32, 3.32, 3.34, 3.37]}, "largest_move_of_a_host_atom_Å": 0.14, "the_cell's_moment_μB": 0, "highest_filled_orbital": {"eV": -0.11, "percent_on_the_guest": 1}, "lowest_empty_orbital": {"eV": 2.82, "percent_on_the_guest": 9}}}}}, "structure": {"host": {"relaxed_in": "r²SCAN+rVV10", "relaxed_by": "our DFT code", "cell": {"a": 6.517}, "sites": [["Cd", "4a", 0, 0, 0], ["Te", "4c", 0.25, 0.25, 0.25]], "starting_structure": "a measured one from the Crystallography Open Database"}, "defect_in_r²SCAN+rVV10": {"supercell_vectors_Å": [[9.775, 0.0, -9.775], [0.0, 9.775, -9.775], [9.775, 9.775, 0.0]], "the_16_nearest_atoms_from_the_guest_by_charge_Å": {"+1": [["Te", -1.66, -1.62, -1.67], ["Te", 1.68, -1.61, 1.67], ["Te", 1.66, 1.7, -1.64], ["Te", -1.66, 1.7, 1.64], ["Cd", 0.02, -3.24, 0.01], ["Cd", -0.01, 0.05, 3.3], ["Cd", 0.02, 0.06, -3.3], ["Cd", -3.31, 0.04, -0.01], ["Cd", 3.33, 0.06, 0.01], ["Cd", -0.01, 3.35, -0.01], ["Te", -1.62, -4.84, 1.64], ["Te", 1.65, -4.84, -1.63], ["Te", 1.65, -1.59, -4.88], ["Te", -1.64, -1.59, 4.89], ["Te", -4.89, -1.6, 1.64], ["Te", 4.9, -1.59, -1.63]]}}}, "notes": {"on all the methods": ["Charges from +3 to −1 were calculated, in a supercell of 54 atoms whose images lie 13.8 Å apart. There, at one mean-value k-point, away from Γ, VASP relaxed 65 defect structures with PBEsol, and then, with r²SCAN+rVV10, the best at each charge that the defect held. A relaxation stops, often at its first step in the second functional, once it is predicted to gain under 4 meV more in the first or 8 meV in the second (16 after its first step), and that gain is counted. One that runs out of steps may have up to 50 meV left. The size correction (after Kumagai and Oba) uses a static permittivity of 10.4. Of the structures in PBEsol, 48 began from random places, at charges of +1 and 0, and seven of these came to no usable end. An earlier best structure at each such charge was also relaxed further in PBEsol, towards a tolerance of 0.2 meV. Where PBEsol left other forms near the best there, the lowest few were relaxed in r²SCAN+rVV10 too. Last, two in PBEsol began from the best structure of a nearby charge. That stage found no clearly lower state that is counted. Since the first supercell's size can decide between close structures, one more of them, at a charge of +1, was relaxed in r²SCAN+rVV10 in a larger one too. No clearly lower state came of that.", "Only its likeliest places and some random ones were calculated, so a lower one may have been missed.", "A guest that takes a host atom's site, and leaves that atom between the others, can count as this defect too, but the search often misses such forms. The values aren't compared with those of the two as separate defects, which may cost less.", "Only the nearest neighbours are listed, so longer bonds may be left out.", "Every value leaves out spin–orbit coupling, which in r²SCAN+rVV10 narrows the host's gap by 0.26 eV (22%).", "The host was relaxed with its symmetry kept. On a coarser k-mesh that both codes took, VASP's gap with the supercell's PAW files differs from our DFT code's in HSE06 by −0.092 eV (−5.8%), and in DD-RSH-CAM by −0.060 eV (−3.1%). The conduction-band bottom is set by our DFT code's gap, so depths below it from VASP's cells would change by as much against VASP's own.", "DD-RSH-CAM's share of exact exchange comes from the electronic permittivity in r²SCAN, and wasn't made self-consistent. Fitted to the screening in the random-phase approximation on r²SCAN's bands, its inverse range is 1.14 Å⁻¹.", "The search can still miss a lower structure. In 91 settled defects of a random sample, twelve further random starting structures at each charge that they held lowered the least energy at some Fermi level by over 0.1 eV in 11, in r²SCAN's first supercell. The median of those falls was 0.4 eV (17% of the gap), and the largest 1.9 eV. Counting unstable charges too, 27 of 424 states fell by over 0.1 eV. This record's search had one more round than was tested there, and how often that still misses a structure wasn't measured.", "To scale any error here, 0.1 eV is 6.3% of this crystal's gap in HSE06. The tests and other runs of ours that the methods' notes cite mostly used earlier builds of the programs."], "on r²SCAN+rVV10": ["Aligned by the mean electrostatic potential, HSE06's valence-band top lies 0.25 eV below r²SCAN+rVV10's, and its conduction-band bottom 0.15 eV above r²SCAN+rVV10's, whose gap is 1.17 eV with the supercell's settings. Unless it is said below, a deep level stays put while those edges move, so its depth changes by that edge's shift.", "With r²SCAN+rVV10, VASP also relaxed the states that are stable or nearly so in a larger supercell, of 128 atoms whose images lie 18.4 Å apart, and corrected them likewise. That changed their energies by −0.01 eV at +1. In that cell they and the perfect crystal were last relaxed with four k-points in place of one, which by itself changed their energies by up to 0.01 eV. The results include those changes, while the structures are the first cell's. Any other charge takes the change of the nearest one that was repeated. Counting from the valence-band top, the first cell alone gave (+1/0) shallow, about 0.013 eV from the conduction-band bottom by a hydrogen-like model.", "The level (+1/0) is shallow: no deeper state of its electron was found by a search that began in PBEsol, and a hydrogen-like model with a calculated band mass of 0.11 free-electron masses binds it by roughly 0.013 eV.", "At a charge of +1, it has 4 Te at 2.85 to 2.89 Å and 6 Cd at 3.24 to 3.35 Å.", "Where Ag has a partly filled d or f shell, its levels are less sure, since r²SCAN misplaces such a shell.", "These numbers aren't settled, and are only for information. With the Fermi level at the valence-band top, the formation energy came out at 4.20 eV at a charge of −1.", "With the Fermi level less than 0.10 eV above the valence-band top its energy is below zero, so it would form until it had pushed the Fermi level back.", "The chemical potentials rest on energies at 0 K in r²SCAN+rVV10, by our DFT code, of the elements, the host and any competing phases, each relaxed within its symmetry and searched for lower magnetic states in small cells. Those phases were picked from lists of known and predicted crystals by earlier calculations and learned potentials' estimates, so one may have been missed. Unmeasured cells that seem to be only the host with a little of the guest weren't counted."], "on HSE06": ["Our DFT code then relaxed the perfect cell and four of the defect's structures in HSE06, on the same lattice but without dispersion forces. The perfect cell's atoms hardly moved. The valence-band top is the perfect cell's highest level, moved by HSE06's step from its k-point to the true top, and the gap of 1.6 eV is HSE06's by our DFT code.", "At each structure's end our DFT code searched for a lower electronic state, with the net spin free. The atoms were held in that search, so it can miss a state that is lower only once they have moved. For the states that count it found none more than 0.03 eV lower.", "With r²SCAN+rVV10, VASP also relaxed the states that are stable or nearly so in a larger supercell, of 128 atoms whose images lie 18.4 Å apart, and corrected them likewise. That changed their energies by −0.01 eV at +1. In that cell they and the perfect crystal were last relaxed with four k-points in place of one, which by itself changed their energies by up to 0.01 eV. HSE06 wasn't run in that cell, and its energies at those charges are given the same changes. Any other charge takes the change of the nearest one that was repeated.", "As the Fermi level rises through the gap, the defect's charge goes from +1 to 0. (+1/0) is shallow: no deeper state of its electron was found, and a hydrogen-like model with a calculated band mass of 0.11 free-electron masses binds it by roughly 0.013 eV. No negative state was found to be stable in the gap.", "Counting from the valence-band top, the study from r²SCAN+rVV10's energies, in the same gap, has (+1/0) shallow, about 0.013 eV from the conduction-band bottom by a hydrogen-like model.", "At a charge of +1, it has 4 Te at 2.87 to 2.90 Å and 6 Cd at 3.26 to 3.37 Å.", "The defect's own relaxation in HSE06 gained 0.00 eV at +1, 0.01 eV at 0 and 0.00 eV at −1.", "Where Ag has a partly filled d or f shell, its levels are less sure, since its starting structures and spins come from semilocal functionals, and a hybrid too can misplace such a shell.", "These further numbers aren't settled. Another state at a charge of 0 isn't counted, since a carrier has a wide orbital, which in so small a cell gains too much by exchange with itself. If it is counted, then by HSE06's own states, at +1, 0 and −1, (+1/0) lies 0.63 eV inside the conduction band. The energy of so spread an electron depends on the cell. At its one k-point, the perfect crystal's lowest empty level lies 0.98 eV above the conduction-band bottom, and the electron gains up to 0.07 eV by exchange with itself.", "A shallow level's depth isn't the hybrid's own, since the model takes the mass and permittivity that the study in r²SCAN used."], "on DD-RSH-CAM": ["Our DFT code then relaxed the perfect cell and four of the defect's structures in DD-RSH-CAM, on the same lattice but without dispersion forces. The perfect cell's atoms hardly moved. The valence-band top is the perfect cell's highest level, moved by DD-RSH-CAM's step from its k-point to the true top, and the gap of 2.0 eV is DD-RSH-CAM's by our DFT code. DD-RSH-CAM's share of exact exchange falls from 100% at short range to 13% at long range, which is the inverse of the crystal's electronic permittivity, and is half way between at 0.4 Å.", "At each structure's end our DFT code searched for a lower electronic state, with the net spin free. The atoms were held in that search, so it can miss a state that is lower only once they have moved. For the states that count it found none more than 0.03 eV lower.", "With r²SCAN+rVV10, VASP also relaxed the states that are stable or nearly so in a larger supercell, of 128 atoms whose images lie 18.4 Å apart, and corrected them likewise. That changed their energies by −0.01 eV at +1. In that cell they and the perfect crystal were last relaxed with four k-points in place of one, which by itself changed their energies by up to 0.01 eV. DD-RSH-CAM wasn't run in that cell, and its energies at those charges are given the same changes. Any other charge takes the change of the nearest one that was repeated.", "As the Fermi level rises through the gap, the defect's charge goes from +1 to 0. (+1/0) is shallow: no deeper state of its electron was found, and a hydrogen-like model with a calculated band mass of 0.11 free-electron masses binds it by roughly 0.013 eV. No negative state was found to be stable in the gap.", "Counting from the valence-band top, the study from r²SCAN+rVV10's energies, in HSE06's gap of 1.6 eV, has (+1/0) shallow, about 0.013 eV from the conduction-band bottom by a hydrogen-like model.", "At a charge of +1, it has 4 Te at 2.87 to 2.90 Å and 6 Cd at 3.26 to 3.37 Å.", "The defect's own relaxation in DD-RSH-CAM gained 0.01 eV at +1, 0.01 eV at 0 and 0.00 eV at −1.", "Where Ag has a partly filled d or f shell, its levels are less sure, since its starting structures and spins come from semilocal functionals, and a hybrid too can misplace such a shell.", "These further numbers aren't settled. Another state at a charge of 0 isn't counted, since a carrier has a wide orbital, which in so small a cell gains too much by exchange with itself. If it is counted, then by DD-RSH-CAM's own states, at +1, 0 and −1, (+1/0) lies 0.50 eV inside the conduction band. The energy of so spread an electron depends on the cell. At its one k-point, the perfect crystal's lowest empty level lies 0.98 eV above the conduction-band bottom, and the electron gains up to 0.20 eV by exchange with itself.", "A shallow level's depth isn't the hybrid's own, since the model takes the mass and permittivity that the study in r²SCAN used."]}, "run_times": ["HSE06 single point, with a search for lower states, in our DFT code (54 atoms): 19 s on one H200.", "HSE06 relaxation, with a search for lower states, in our DFT code (54 atoms): 15 s on one H200.", "HSE06 band edges of the host in our DFT code (2 atoms): 6 s on 16 vCPUs (AMD EPYC).", "HSE06 relaxation, with a search for lower states, in our DFT code, 4 runs (55 atoms): 839 to 2,160 s each on 8 vCPUs (AMD EPYC, Intel Xeon).", "DD-RSH-CAM single point, with a search for lower states, in our DFT code (54 atoms): 28 s on one H200.", "DD-RSH-CAM relaxation, with a search for lower states, in our DFT code (54 atoms): 22 s on one H200.", "DD-RSH-CAM band edges of the host in our DFT code (2 atoms): 7 s on 16 vCPUs (AMD EPYC).", "DD-RSH-CAM relaxation, with a search for lower states, in our DFT code, 4 runs (55 atoms): 945 to 2,124 s each on 8 vCPUs (Intel Xeon).", "HSE06 single point of a reference in our DFT code (1 atoms): 9 s on 8 vCPUs (AMD EPYC).", "r²SCAN+rVV10 single point, with a search for lower states, in our DFT code, 2 runs (54 to 55 atoms): 55 to 62 s each on 8 vCPUs (AMD EPYC).", "r²SCAN+rVV10 single point of a reference in our DFT code (1 atoms): 4 s on 8 vCPUs (AMD EPYC)."]}